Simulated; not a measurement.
{"material": "amorphous Ge₃₇Se₄₆Te₁₇", "family": "infrared chalcogenide glasses", "design": {"base": "Se", "second": "Ge", "second_percent": 37, "third": "Te", "third_percent": 17, "fourth": null, "fourth_percent": 0}, "nominal_atomic_percent": {"Ge": 37.0, "Se": 46.0, "Te": 17.0}, "method": "A learned potential (a NEP) cooled 6 melts of about 100 atoms (starting temperature 1200 K) at 0.7 K/ps, under 0.3 GPa, and another, PET-MAD, annealed them. r²SCAN+rVV10 then relaxed each glass's atoms and volume at 0 K. The melts were cooled under a load, which was chosen to bring six trial glasses near their measured densities. So fast a quench leaves more disorder than a real glass has, and the composition may really crystallise or unmix. VASP then calculated the cells in r²SCAN+rVV10 at one k-point, without spin. A cell counts as relaxed if no force is over 0.15 eV/Å. A learned potential proposes how the ions follow a strain or a field, and directions in which it slides are pinned. That can leave one cell's modulus a fifth too high. The moduli are Voigt's averages, an upper bound. Neighbours are counted within 0.4 Å of the sum of their covalent radii but not across four-membered rings, and their means are over the atoms. The mean bond length averages each kind of bond's median. The formation energy is from the elements' crystals and molecules, whose runs had their own cutoff and k-meshes, with no correction. The electrons' responses are plain r²SCAN's. The spectrum is of independent electrons on a finer mesh, with the empty bands raised by HSE06's shift. Tauc's line is fitted where α is 100,000 to 400,000 per cm. The index is at 1550 nm, from that spectrum alone. The index leaves out the defects' absorption, below the Tauc gap or under 0.25 eV in r²SCAN. A nearly gapless cell's index can be a fifth from the others'.", "check_against_measurements": {"summary": "Against measurements on chalcogenide films and glasses, this method's mean error, and its root-mean-square error in a change, were: density 3% low and 4% (32 cases, and 1 with no value); Young's modulus 14% low and 20% (32 cases); index 7% high and 11% (18 cases); dielectric constant κ 4% high and 24% (8 cases, and 2 with no value); Tauc gap 22% low and 29% (27 cases). Over amorphous materials of all sorts, they were 1% high and 2% for 50 bond lengths, and 1% high and 13% for 53 coordination numbers. Between like materials the Tauc gap did no better than predicting no change. There were too few cases to judge dielectric constant κ. No formation energy or thermal conductivity was compared.", "properties": {"density": {"bar": "met", "least_change_taken_as_resolved": "10%"}, "Young's modulus": {"bar": "missed, with an error in a change of 20%, against a bar of 13% and 44% for predicting no change", "least_change_taken_as_resolved": "22%"}, "refractive index": {"bar": "missed, with an error in a change of 11%, against a bar of 3.5% and 22% for predicting no change", "least_change_taken_as_resolved": "13%"}, "mean bond length": {"bar": "missed, with an error in a change of 2.7% among films, against a bar of 2% and 22% for predicting no change", "least_change_taken_as_resolved": "4%"}, "mean coordination number": {"bar": "missed, with an error in a change of 13% (15% among films), against a bar of 10% and 69% for predicting no change", "least_change_taken_as_resolved": "17%"}}, "failed": {"Tauc gap, between like materials": "an error in a change of 29%, against a bar of 9% and 24% for predicting no change"}}, "remarks": ["Tauc's line is fitted to the cells' mean r²SCAN spectrum of independent electrons, raised by that much, where α is 100,000 to 400,000 cm⁻¹."], "density_g_per_cm3": {"mean": 4.674, "standard_error": 0.03, "cells": 6}, "youngs_modulus_gpa": {"mean": 21.522, "standard_error": 1.029, "cells": 6}, "refractive_index": {"mean": 3.147, "standard_error": 0.042, "cells": 4}, "static_dielectric_constant": {"mean": 14.223, "standard_error": 0.463, "cells": 4}, "tauc_gap_ev": {"mean": 0.937, "standard_error": 0.014, "cells": 4}, "mean_coordination": {"mean": 2.72, "standard_error": 0.012, "cells": 6}, "mean_bond_length_angstrom": {"mean": 2.464, "standard_error": 0.003, "cells": 6}, "formation_energy_ev_per_atom": {"mean": -0.122, "standard_error": 0.001, "cells": 6}, "reuss_lower_bound_on_youngs_modulus_gpa": 19.295, "neighbours": {"Ge": {"Ge": {"number": 0.279, "median_distance_angstrom": 2.525}, "Se": {"number": 2.599, "median_distance_angstrom": 2.399}, "Te": {"number": 0.833, "median_distance_angstrom": 2.625}}, "Se": {"Ge": {"number": 2.091, "median_distance_angstrom": 2.399}, "Te": {"number": 0.033, "median_distance_angstrom": 2.585}}, "Te": {"Ge": {"number": 1.814, "median_distance_angstrom": 2.625}, "Se": {"number": 0.088, "median_distance_angstrom": 2.585}, "Te": {"number": 0.275, "median_distance_angstrom": 2.816}}}, "spectrum": {"note": "Near and below the gap it includes the defect states that so fast a quench leaves.", "photon_energy_ev": [0.4, 0.9, 1.4, 1.9, 2.4, 2.9, 3.4, 3.9], "epsilon_2": [0.0, 0.533, 2.093, 4.555, 6.437, 7.484, 7.893, 8.59]}, "notes_on_the_results": {"remarks": ["HSE06's highest filled and lowest empty levels at Γ, which may be a defect's, lie 1.00, 1.18, 0.86, 1.14 eV apart in the cells. It puts the six levels on each side of the gap 0.42 eV further apart, on average, than r²SCAN does.", "The cells' own indices are 3.231, 3.031, 3.177, 3.144, and those cells' mean density is 4.684 g/cm³."]}, "run_times": ["melt and quench on a learned NEP in LAMMPS, and an anneal on PET-MAD-S 1.6, 6 runs (100 atoms): 672 to 730 s each on 4 vCPUs (Intel Xeon).", "r²SCAN+rVV10 relaxation in VASP, 6 runs (100 atoms): 344 to 1,231 s each on 16 vCPUs (AMD EPYC).", "r²SCAN response to a field in VASP, 4 runs (100 atoms): 1,457 to 3,873 s each on 16 vCPUs (AMD EPYC, Intel Xeon).", "r²SCAN+rVV10 force constants in VASP, 4 runs (100 atoms): 381 to 635 s each on 16 vCPUs (AMD EPYC, Intel Xeon).", "r²SCAN+rVV10 elastic constants in VASP, 6 runs (100 atoms): 683 to 1,355 s each on 16 vCPUs (AMD EPYC).", "HSE06 levels in VASP, 4 runs (100 atoms): 163 to 220 s each on 16 vCPUs (AMD EPYC, Intel Xeon).", "r²SCAN optical spectrum in VASP, 4 runs (100 atoms): 397 to 734 s each on 16 vCPUs (AMD EPYC, Intel Xeon)."]}